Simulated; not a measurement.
{"formula": "K2NiTiSe4", "space_group": "C2/c", "property": "Bader charges", "method": {"name": "r²SCAN+rVV10, with Bader's analysis of the density", "program": "our DFT code", "known_error": "In our tests on over 100 crystals, our DFT code's and VASP's mean charges of an element differed by 0.01 e in the median, and by about 0.3 e at most, in perchlorates, where our DFT code's match a calculation with all the electrons."}, "notes": ["A Bader charge is not an oxidation state: in a salt it's usually smaller, and in an alloy it also counts how the atoms share the space.", "Our own script averages the atoms' charges, and gives any maximum of the density on a bond between two like atoms of a non-metal or metalloid to those atoms.", "The remaining notes are on the crystal's structure and ground state.", "r²SCAN's large moments can open a gap in a chalcogenide or pnictide of Fe, Co or Ni that is really a metal, as FeSe is, though a real gap may also be over twice as wide.", "r²SCAN+rVV10 can choose the wrong magnetic order, or give one to a crystal that really has none."], "values": {"mean_charges_e": {"K": 0.84, "Ni": 0.54, "Ti": 1.61, "Se": -0.96}, "mean_basin_volumes_Å3": {"K": 22.9, "Ni": 14.2, "Ti": 10.7, "Se": 38.8}}, "structure": {"cell": {"a": 5.774, "b": 23.726, "c": 7.18, "beta": 113.2}, "sites": [["K", "4e", 0, 0.0535, 0.25], ["K", "4e", 0, 0.6945, 0.25], ["Ni", "4e", 0, 0.3694, 0.25], ["Ti", "4e", 0, 0.8753, 0.25], ["Se", "8f", 0.1389, 0.1813, 0.5409], ["Se", "8f", 0.1439, 0.43, 0.0508]], "relaxed_in": "r²SCAN+rVV10", "starting_structure": "a calculated one from the Alexandria database"}, "ground_state": {"method": "r²SCAN+rVV10", "program": "our DFT code", "energy_above_hull_meV_per_atom": 38, "magnetic_order": "antiferromagnetic"}, "notes_on_the_results": {"notes": ["The remaining notes are on the crystal's structure and ground state.", "The crystal's relaxation began in space group Fddd with 16 atoms in the primitive cell, and didn't keep that symmetry."]}, "run_times": {"this_property": ["Our DFT code, r²SCAN+rVV10 single point with Bader charges (32 atoms, 56 k-points, spin-polarised): 2.9 min on 16 vCPUs (Intel Xeon)."]}}